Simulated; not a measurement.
{"formula": "CdC2H3PO3·H2O", "space_group": "Pmn2_1", "property": "lattice thermal conductivity", "of": {"temperature_K": 300}, "method": {"name": "the phonons' Boltzmann equation with three-phonon, four-phonon and isotope scattering, and wave-like tunnelling between branches, on forces from r²SCAN+rVV10", "program": "The DFT code, phono3py 4.13 and FourPhonon 1.3, with our own scripts for the force constants", "known_error": "In our tests near 300 K, some in PBEsol, crystals that were too anharmonic for this method or had imaginary modes came out at 0.3 to 4 times the measured value."}, "notes": ["An element's sites are numbered in the order in which the structure lists them.", "Wavevectors q are in the reciprocal axes of the conventional cell.", "The remaining notes are on the crystal's structure and ground state.", "The gap in r²SCAN+rVV10 is typically 20 to 30% too narrow, by our tests."], "caution": "Some of these results are doubtful; see the notes after them.", "structure": {"cell": {"a": 5.8, "b": 8.842, "c": 5.05}, "sites": [["Cd", "2a", 0, 0.039, 0], ["H", "2a", 0, 0.407, 0.2966], ["H", "2a", 0, 0.5965, 0.1406], ["H", "2a", 0, 0.5283, 0.7352], ["H", "4b", 0.1333, 0.2013, 0.5482], ["C", "2a", 0, 0.5289, 0.3195], ["C", "2a", 0, 0.5958, 0.5556], ["P", "2a", 0, 0.7972, 0.5768], ["O", "2a", 0, 0.2094, 0.6662], ["O", "2a", 0, 0.8567, 0.2966], ["O", "4b", 0.2129, 0.8517, 0.7371]], "relaxed_in": "r²SCAN+rVV10", "starting_structure": "a measured one from the Crystallography Open Database"}, "values": {"conductivity_W_per_m_K": null}, "ground_state": {"method": "r²SCAN+rVV10", "program": "dft", "energy_above_hull_meV_per_atom": 140, "magnetic_order": "none"}, "notes_on_the_results": {"notes": ["The conductivity isn't settled, since the calculation gives its phonons a mean width of 45.8% of their frequencies, counting none as over 100%, which is too wide for the method, whose limit is 8%. That width may be the method's error, since the crystal has stiff bonds, with phonons up to 3533 cm⁻¹, and where such bonds swing, as in a molecular ion, this method can overstate four-phonon scattering. Without four-phonon scattering, whose calculated rates are unsure once they are so high, the mean width would be 6.0%. The fitted force constants give no imaginary phonon.", "Much of the heat would pass by tunnelling between modes, which this method overestimates in a crystal of weakly bound layers, chains or molecules. The solution itself came to 1.86 W/(m K), as a mean over directions. That and the figures below may be far off, and count as no values. In our tests, crystals that were too anharmonic mostly came out at 0.4 to 0.9 times their measured conductivities, but CuI at 4 times. The force constants were fitted to the forces in 70 randomly displaced supercells, with Born charges found by perturbation theory with r²SCAN.", "By direction, the solution came to 1.30 W/(m K) along a, 1.55 along b and 2.73 along c. The lowest isn't settled, since much of it is tunnelling between modes, which this method overestimates across weakly bound layers or chains.", "The heat capacity is 2.14 MJ/(m³ K). In displacements as large as classical thermal motion's, the cubic forces are 16% of the harmonic ones. The strongest bonds set that figure, which says little of a loosely held atom. Over all the modes, most of which carry little heat, the phonons' widths are on average 45.8% of their frequencies, and would be 6.0% without four-phonon scattering. Four-phonon collisions make 48% of the scattering of those that carry the heat.", "Half of the heat is carried by phonons below 45 cm⁻¹, and nine tenths below 107, in a spectrum that reaches 3533 and whose widest gap runs from 1644 to 3139. Half is carried by free paths of over 5.1 nm, in modes that hold 0.53% of the heat capacity. Half is carried by phonons that are faster than 2.3 km/s, and half by those that live longer than 2.0 ps. These medians follow whichever modes still carry the heat, so more scattering can raise them.", "By frequency, in steps of 20 cm⁻¹ from zero, the shares of the heat are 11, 29, 39, 9, 2, 2, 3 and 1%, with 5% above 160. By branch, counted from the lowest at each wavevector, the first 6 carry 19, 28, 39, 1, 1 and 1%, and the other 72 together 11%.", "These are the 8 modes with the largest shares of the heat on this mesh of 245 wavevectors, each with its number of equivalent wavevectors, its frequency, speed and lifetime, and their joint share: branch 3 at q = (0, 2/5, 1/7), ×4, 48 cm⁻¹, 3.6 km/s, 6.1 ps, 8.3%; branch 2 at q = (0, 0, 1/7), ×2, 19 cm⁻¹, 2.3 km/s, 12 ps, 5.9%; branch 3 at q = (0, 1/5, 1/7), ×4, 47 cm⁻¹, 4.0 km/s, 2.4 ps, 5.4%; branch 3 at q = (0, 0, 1/7), ×2, 45 cm⁻¹, 4.3 km/s, 2.8 ps, 4.7%; branch 2 at q = (0, 1/5, 1/7), ×4, 26 cm⁻¹, 2.0 km/s, 7.9 ps, 4.6%; branch 3 at q = (1/7, 0, 0), ×2, 35 cm⁻¹, 3.9 km/s, 3.8 ps, 4.3%; branch 3 at q = (1/7, 1/5, 0), ×4, 37 cm⁻¹, 3.7 km/s, 1.8 ps, 3.1%; branch 1 at q = (1/7, 1/5, 1/7), ×8, 28 cm⁻¹, 2.0 km/s, 2.7 ps, 2.6%. The modes nearest Γ also stand for the longer waves that the mesh misses, so their shares, and those of the lowest frequencies, depend on the mesh. The four-phonon rates are sampled at random, so the lifetime and share of a mode that is scattered mostly that way can be far off.", "It would be 34% higher without four-phonon scattering, the same with one isotope of each element, and the same by relaxation times, which treat every collision as resisting the flow. Tunnelling between modes gives 83% of it, or 1.5 W/(m K), which is left out of the shares of the heat above. Our own correction for the longest sound waves, which phono3py's mesh samples poorly, gives 3% of the conductivity. In grains of 100 nm, whose walls scatter every phonon, it is 1.83 W/(m K), or 98% as much. That includes 1.5 W/(m K) of tunnelling, which was calculated again with the walls' scattering added to the modes' widths. Of the heat in those grains, tunnelling aside, half is carried below 45 cm⁻¹ and nine tenths below 115, and the lowest three branches carry 84%. Tunnelling isn't calculated again for the mean values without four-phonon scattering and with one isotope of each element, but is held at 1.5 W/(m K).", "By the fitted force constants, the lowest optical mode at Γ is 65 cm⁻¹, moving the atoms mostly along a, with 56% of its kinetic energy on Cd, 23% on O (10% on O2 and 10% on O3) and 12% on C; and the lowest mode of the waves that double the cell, at q = (0, 1/2, 0), is 20 cm⁻¹, moving the atoms mostly along a, with 56% of its kinetic energy on Cd, 27% on O (16% on O3) and 12% on P. Under 40 cm⁻¹ the fit can be off by tens of cm⁻¹, and can hide a weak instability. A mode can be low because its atoms are heavy, so these shares needn't show which atom is held most loosely.", "At 300 K its phonons are strongly damped. Heat then also shifts their frequencies, which is left out, and can change the value by a third or more. The widths and the four-phonon share may be too high, and the conductivity too low, since the crystal has stiff bonds, with phonons up to 3533 cm⁻¹, and where such bonds swing, as in a molecular ion, this method can overstate four-phonon scattering. Hydrogen's zero-point motion is large, and its effect on the force constants is left out. In our test, r²SCAN gave LiH 1.5 times its measured conductivity, and NaH 3 times a pressed pellet's.", "In its harmonic spectrum, by frozen waves, a mode at Γ or on the zone's boundary is too soft, beside the calculation's noise, to be sure of its frequency or that it's real.", "The remaining notes are on the crystal's structure and ground state.", "The crystal's relaxation moved far from the starting structure.", "Its volume ends 10% smaller and its cell's b ends 10% shorter than in the measured structure from which it began. The calculation leaves out thermal and zero-point expansion."]}, "run_times": {"this_property": ["Drawing of randomly displaced supercells: 3 s on 4 vCPUs (AMD EPYC).", "r²SCAN+rVV10 single point, 74 runs: from 5 s (104 atoms, 4 k-points) to 16 s (130 atoms, 6 k-points) on 16 vCPUs (AMD EPYC), summing to 14 min.", "r²SCAN DFPT permittivity and Born charges with their ground state (26 atoms, 36 k-points, further k-points of its own for the field's response): 10 s on 16 vCPUs (AMD EPYC).", "phono3py and FourPhonon, phonon Boltzmann transport with three-phonon scattering and randomly sampled four-phonon processes, after a fit of force constants to given forces (26 atoms, 245 three-phonon q-points): 7.1 min on 16 vCPUs (AMD EPYC).", "Together these used 5.8 vCPU-hours."]}}